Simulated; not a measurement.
{"formula": "Y6Si2Bi", "space_group": "Immm", "property": "magnetic ground state among collinear orders", "method": {"name": "r²SCAN", "program": "dft", "known_error": "On metals with no moment on V to Ni or in an f shell in our tests, it told rightly whether a magnet has a net moment or is an antiferromagnet in 4 of 7, gave moments to 7 of 18 that have no magnetic order, and made weak magnets' moments several times too large. Its competing phases and elements may have used any of our builds. Put on one zero, their energies agreed within 0.13 meV per atom in nine of ten, but about one magnetic run in fifty ended in another state."}, "notes": ["The moments are spins alone, and a site's is that within a sphere whose radius is about 0.4 of its atom's shortest bond.", "A label such as Y1 counts that element's sites, in the structure's order.", "The values with spin–orbit coupling rest on a further run, with no atom moved and the spins started along c. All the others leave it out."], "caution": "Some of these results are doubtful; see the notes after them.", "structure": {"cell": {"a": 9.47, "b": 9.559, "c": 10.641}, "sites": [["Y", "8l", 0, 0.2955, 0.2406], ["Y", "8m", 0.2002, 0, 0.1809], ["Y", "8n", 0.2814, 0.3097, 0], ["Si", "4g", 0, 0.128, 0], ["Si", "4i", 0, 0, 0.3856], ["Bi", "2b", 0, 0.5, 0.5], ["Bi", "2d", 0.5, 0, 0.5]], "relaxed_in": "r²SCAN", "starting_structure": "a calculated one from the Alexandria database"}, "values": {"magnetic_order": "antiferromagnetic", "kind_of_order_is_decided_in_this_method": false, "net_moment_μB_per_formula_unit": 0.0, "site_moments_μB": {"Y1": [0.3, -0.3], "Y2": [0.16, -0.16], "Y3": [0.19, -0.19], "Bi1": [0.1, -0.1]}, "with_spin_orbit": {"sizes_of_spin_moments_μB": {"Y": {"from": 0.16, "to": 0.3}}}, "without_it_on_the_same_k_points": {"sizes_of_spin_moments_μB": {"Y": {"from": 0.16, "to": 0.3}}}, "list_of_orders": [{"order": "parallel spins (0.2 μB on only 2/3 of the Y)", "energy_meV_per_magnetic_atom": 0}, {"order": "the ground state's order (spins opposed in half of the Y1–Y2 pairs at 3.45 Å, none of the Y2–Y2 pairs at 3.85 Å, none of the Y1–Y1 pairs at 4.01 Å and half at 4.80 Å)", "energy_meV_per_magnetic_atom": 0.7}, {"order": "spins opposed in all of the Y1–Y2 pairs at 3.45 Å, none of the Y2–Y2 pairs at 3.85 Å, none of the Y1–Y1 pairs at 4.01 Å and all at 4.80 Å (0.2 μB on only 2/3 of the Y)", "energy_meV_per_magnetic_atom": 2.3}]}, "ground_state": {"method": "r²SCAN", "program": "dft", "energy_above_hull_meV_per_atom": 77}, "notes_on_the_results": {"notes": ["By their coarse meshes of k-points, the list's energies can be several meV off.", "The magnetic order is undecided, since the lowest states are too close to rank with confidence. One of them has a net moment of 2.3 μB per formula unit, and the values are for another. Spins are opposed in half of the Y1–Y2 pairs at 3.46 Å and in none at 3.55 Å. DFT often gives a metal weak moments that the real one lacks, so this one's may not be real.", "This is the lowest state found from 25 collinear starts. The list's distances and energies, per Y, are from rougher runs with fewer k-points, on the structure relaxed from parallel spins. With the two compared states relaxed and with the full k-points, this state lies 1.2 meV per Y below parallel spins. The list leaves out further states, from +7.2 up."]}}